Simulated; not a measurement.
{"formula": "Ni5Rh2Ir", "space_group": "I4/mmm", "property": "magnetic moments under pressure", "method": {"name": "r²SCAN, from cells of slightly less and more volume with the shape and atoms relaxed, at 0 K", "program": "dft", "known_error": "In our tests of r²SCAN on three strongly magnetic metals, the net moment's fall with pressure was within 12% of the measured one in two of them, but three times too small in YFe₂, and in 29 crystals whose d ln m/d ln V was 1 or more, another meta-GGA found no magnetic order in half, and typically differed by a factor of two in the rest."}, "notes": ["The values leave out spin–orbit coupling.", "The remaining notes are on the crystal's structure and ground state.", "The magnetic orders were compared without spin–orbit coupling, which is strong on Rh, and can change which is lowest.", "r²SCAN can give a metal moments that are too large, or that the real one lacks, and can choose the wrong order."], "structure": {"cell": {"a": 5.172, "c": 7.223}, "sites": [["Ni", "2a", 0, 0, 0], ["Ni", "8f", 0.25, 0.25, 0.25], ["Rh", "4c", 0, 0.5, 0], ["Ir", "2b", 0, 0, 0.5]], "relaxed_in": "r²SCAN", "starting_structure": "a calculated one from the Alexandria database"}, "values": {"log_moment_slope_with_log_volume": 2.14, "hydrostatic_bulk_modulus_GPa": 229}, "ground_state": {"method": "r²SCAN", "program": "dft", "energy_above_hull_meV_per_atom": 44, "magnetic_order": "ferromagnetic"}, "notes_on_the_results": {"notes": ["With 2% less and more volume (steps of 0.02 in ln V), and the shape and atoms relaxed, in the same magnetic order, the pressure changes by +4.76 and −4.39 GPa, which is a bulk modulus of 229 GPa. Each 1% of volume changes a by 0.29% and c by 0.42%.", "The integral of the spin density's size, which is 0.93 μB per atom, changes by −4.83% when squeezed and by +3.75% when stretched, so d ln m/d ln V is 2.14. The net moment changes by −0.298 and +0.223 μB per formula unit."]}, "run_times": {"this_property": ["r²SCAN relaxation in a fixed cell, 7 runs (8 atoms, 10×10×10 k-mesh, spin-polarised, 1 step): 9 to 26 s each on 16 vCPUs, summing to 1.8 min."]}}